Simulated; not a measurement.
{"material": "amorphous Si₅₆Al₃₇Zr₇ oxynitride with 6% N", "family": "silicate glasses and oxynitrides", "design": {"base": "Si", "second": "Al", "second_percent": 37, "third": "Zr", "third_percent": 7, "fourth": null, "fourth_percent": 0, "nitrogen": 6}, "nominal_atomic_percent": {"Al": 13.4, "N": 3.83, "O": 59.97, "Si": 20.27, "Zr": 2.53}, "method": "One cell of this glass, which learned potentials quenched from the melt and DFT then relaxed. One cell's values scatter about the glass's. Springs kept the hot anions from pairing. So fast a quench leaves more disorder than a real glass has, and the composition may really crystallise or unmix. VASP then calculated the cells in r²SCAN+rVV10 at one k-point, without spin. A learned potential proposes how the ions follow a strain or a field, and directions in which it slides are pinned. That can leave one cell's modulus a fifth too high. The moduli are Voigt's averages, an upper bound. Neighbours are counted within 1.32 times the cation's usual distance to its three nearest anions, and their means are over the cations. The mean bond length averages each kind of bond's median. The formation energy is from the elements' crystals and molecules, with no correction. The electrons' responses are plain r²SCAN's. The spectrum is of independent electrons on a finer mesh, with the empty bands raised by HSE06's shift. Tauc's line is fitted where α is 30,000 to 200,000 per cm, and no gap is given where it ends well below the cells' lowest transitions. The index is at 633 nm, from ε∞ in a finite field, with that spectrum's dispersion.", "check_against_measurements": {"summary": "Against measurements on dense films and bulk glasses of oxides and oxynitrides, this method's mean error, and its root-mean-square error in a change, were: density 1% low and 5% (45 cases); Young's modulus 18% low and 21% (29 cases); index 1% high and 3% (34 cases); dielectric constant κ 3% low and 37% (76 cases); Tauc gap 13% low and 23% (31 cases, and 1 with no value). Over amorphous materials of all sorts, they were 1% high and 2% for 50 bond lengths, and 1% high and 13% for 53 coordination numbers. No formation energy or thermal conductivity was compared.", "properties": {"density": {"bar": "met", "least_change_taken_as_resolved": "12%"}, "Young's modulus": {"bar": "missed, with an error in a change of 21% (23% among films), against a bar of 11% and 64% for predicting no change", "least_change_taken_as_resolved": "26%"}, "refractive index": {"bar": "missed, with an error in a change of 4.1% among films, against a bar of 3.5% and 19% for predicting no change", "least_change_taken_as_resolved": "7%"}, "dielectric constant κ": {"bar": "missed, with an error in a change of 37% (45% among films), against a bar of 15% and 90% for predicting no change", "least_change_taken_as_resolved": "45%"}, "Tauc gap": {"bar": "missed, with an error in a change of 23%, against a bar of 9% and 39% for predicting no change", "least_change_taken_as_resolved": "26%"}, "mean bond length": {"bar": "missed, with an error in a change of 2.7% among films, against a bar of 2% and 22% for predicting no change", "least_change_taken_as_resolved": "4%"}, "mean coordination number": {"bar": "missed, with an error in a change of 13% (15% among films), against a bar of 10% and 69% for predicting no change", "least_change_taken_as_resolved": "17%"}}}, "atoms_in_the_cell": {"Al": 14, "N": 4, "O": 61, "Si": 21, "Zr": 2}, "density_g_per_cm3": 2.856, "youngs_modulus_gpa": 112.048, "mean_coordination": 4.324, "mean_bond_length_angstrom": 1.745, "formation_energy_ev_per_atom": -2.942, "static_dielectric_constant": 6.403, "refractive_index": 1.628, "tauc_gap_ev": 5.807, "bulk_modulus_gpa": 64.294, "shear_modulus_gpa": 46.318, "electronic_dielectric_constant": 2.611, "hse06_gap_between_levels_at_gamma_ev": 4.895, "failures": [], "structure_from_the_learned_potential": {"cubic_cell_side_angstrom": 10.859, "positions_angstrom": {"Al": [[2.05, 0.063, 5.104], [5.963, 8.818, 3.436], [8.876, 0.123, 5.714], [3.299, 4.271, 7.262], [8.442, 10.507, 2.277], [9.902, 2.752, 8.964], [4.225, 5.153, 10.557], [3.878, 3.081, 1.645], [1.912, 1.115, 8.055], [8.624, 5.202, 9.091], [4.571, 0.476, 2.862], [9.85, 10.271, 8.816], [3.913, 2.397, 9.391], [2.665, 2.49, 4.256]], "N": [[7.943, 3.057, 3.077], [2.455, 3.332, 2.709], [1.006, 5.37, 1.216], [2.602, 5.815, 6.538]], "O": [[0.719, 10.028, 9.23], [7.249, 0.174, 6.181], [1.249, 1.741, 5.107], [1.018, 7.716, 10.609], [10.423, 8.035, 3.415], [5.061, 4.0, 7.305], [2.534, 8.019, 8.501], [5.226, 2.232, 2.702], [6.058, 8.275, 10.144], [3.617, 3.473, 10.759], [7.882, 6.71, 8.624], [8.538, 9.122, 9.255], [2.019, 7.746, 4.805], [2.865, 0.937, 9.625], [5.845, 7.985, 4.981], [1.062, 0.636, 0.648], [4.657, 4.828, 1.713], [1.888, 7.851, 2.207], [9.651, 10.088, 7.054], [5.636, 2.246, 9.34], [6.703, 2.898, 0.725], [4.876, 9.797, 6.558], [3.434, 5.48, 8.882], [9.314, 4.407, 1.16], [10.7, 3.663, 3.132], [3.606, 1.095, 1.307], [7.77, 8.847, 2.826], [5.408, 7.322, 2.345], [1.271, 9.952, 3.908], [5.916, 4.87, 10.06], [9.751, 1.008, 9.772], [2.804, 2.738, 8.029], [3.587, 3.38, 5.456], [6.365, 3.167, 5.14], [3.937, 5.977, 4.072], [6.903, 8.533, 7.47], [4.961, 1.425, 6.346], [7.107, 0.654, 2.015], [8.095, 3.509, 9.511], [4.712, 7.277, 7.365], [6.475, 5.301, 3.638], [5.675, 10.609, 4.199], [3.374, 6.705, 0.396], [9.903, 5.837, 10.05], [8.526, 4.633, 5.224], [9.703, 1.82, 1.525], [10.794, 7.888, 8.228], [9.497, 1.727, 5.669], [2.13, 10.841, 6.804], [0.076, 3.449, 10.182], [9.588, 10.242, 1.007], [1.402, 5.469, 3.982], [9.442, 4.24, 7.769], [0.247, 1.934, 7.707], [9.211, 10.41, 3.973], [10.029, 6.352, 6.339], [0.179, 3.887, 5.878], [3.11, 9.639, 0.182], [4.975, 9.708, 2.147], [3.309, 0.835, 4.081], [8.541, 8.296, 5.302]], "Si": [[10.319, 0.725, 0.502], [7.229, 8.18, 9.061], [0.055, 2.294, 6.059], [6.538, 3.37, 10.058], [5.554, 8.334, 6.512], [9.764, 4.808, 6.245], [1.755, 6.883, 0.9], [5.091, 5.81, 2.952], [3.249, 6.74, 7.811], [1.108, 8.432, 9.155], [7.344, 4.101, 4.288], [2.535, 6.196, 4.892], [1.233, 4.453, 2.728], [9.058, 8.733, 3.898], [9.422, 3.248, 2.263], [5.715, 0.112, 5.813], [10.577, 4.789, 0.183], [5.088, 3.001, 6.07], [2.605, 0.313, 0.28], [1.174, 8.398, 3.579], [6.78, 2.214, 2.146]], "Zr": [[9.173, 7.932, 7.156], [4.587, 8.42, 0.669]]}}, "structure_relaxed_by_dft": {"cubic_cell_side_angstrom": 10.826, "positions_angstrom": {"Al": [[2.052, 0.057, 5.071], [5.942, 8.791, 3.406], [8.88, 0.164, 5.67], [3.174, 4.176, 7.213], [8.431, 10.461, 2.278], [9.848, 2.673, 8.936], [4.201, 5.131, 10.485], [3.888, 3.071, 1.617], [1.816, 0.911, 8.116], [8.611, 5.167, 9.059], [4.596, 0.485, 2.864], [9.843, 10.115, 8.762], [3.903, 2.392, 9.278], [2.688, 2.47, 4.229]], "N": [[7.942, 3.086, 3.109], [2.457, 3.309, 2.681], [1.019, 5.354, 1.178], [2.541, 5.736, 6.485]], "O": [[0.877, 10.185, 9.1], [7.268, 0.143, 6.181], [1.282, 1.746, 5.1], [1.045, 7.797, 10.603], [10.417, 7.98, 3.371], [4.938, 3.932, 7.393], [2.352, 7.947, 8.343], [5.226, 2.254, 2.762], [5.928, 8.216, 10.074], [3.621, 3.446, 10.691], [7.871, 6.709, 8.691], [8.297, 9.263, 9.185], [2.05, 7.732, 4.784], [2.918, 0.924, 9.614], [5.758, 7.953, 4.935], [1.077, 0.664, 0.664], [4.648, 4.813, 1.69], [1.944, 7.811, 2.202], [9.631, 10.032, 6.958], [5.632, 2.19, 9.328], [6.663, 2.904, 0.757], [4.875, 9.782, 6.569], [3.34, 5.449, 8.858], [9.3, 4.406, 1.123], [10.68, 3.655, 3.108], [3.642, 1.111, 1.324], [7.743, 8.793, 2.789], [5.368, 7.306, 2.329], [1.258, 9.931, 3.861], [5.898, 4.846, 10.008], [9.728, 0.933, 9.739], [2.696, 2.645, 7.975], [3.615, 3.379, 5.415], [6.437, 3.344, 5.276], [3.935, 5.923, 4.059], [6.843, 8.374, 7.388], [5.02, 1.449, 6.287], [7.108, 0.671, 2.056], [8.084, 3.47, 9.517], [4.595, 7.258, 7.322], [6.493, 5.33, 3.601], [5.693, 10.563, 4.192], [3.361, 6.673, 0.363], [9.978, 5.776, 9.922], [8.622, 4.797, 5.156], [9.645, 1.812, 1.514], [10.481, 8.245, 8.521], [9.497, 1.761, 5.569], [2.129, 10.742, 6.758], [0.084, 3.361, 10.148], [9.599, 10.185, 1.03], [1.383, 5.477, 3.929], [9.345, 4.162, 7.715], [0.195, 1.866, 7.675], [9.169, 10.307, 3.989], [10.123, 6.36, 6.604], [0.236, 3.899, 5.906], [3.065, 9.615, 0.202], [4.962, 9.694, 2.135], [3.321, 0.811, 4.065], [8.508, 8.052, 5.226]], "Si": [[10.294, 0.719, 0.501], [7.134, 8.164, 9.028], [0.083, 2.295, 6.047], [6.516, 3.338, 10.038], [5.467, 8.283, 6.466], [9.799, 4.837, 6.276], [1.759, 6.87, 0.879], [5.085, 5.791, 2.929], [3.151, 6.666, 7.755], [1.104, 8.527, 9.159], [7.395, 4.182, 4.304], [2.526, 6.162, 4.855], [1.245, 4.435, 2.692], [9.025, 8.625, 3.863], [9.398, 3.253, 2.243], [5.734, 0.104, 5.802], [10.583, 4.737, 0.139], [5.102, 3.034, 6.085], [2.626, 0.345, 0.3], [1.194, 8.372, 3.552], [6.773, 2.235, 2.186]], "Zr": [[9.058, 7.939, 7.122], [4.538, 8.392, 0.677]]}}, "run_times": ["melt and quench on the learned potential PET-MAD-S 1.6, 6 runs (97 to 102 atoms): 5,489 to 7,896 s each on 4 vCPUs (AMD EPYC).", "r²SCAN+rVV10 relaxation in VASP, 6 runs (97 to 102 atoms): 290 to 812 s each on 16 vCPUs (AMD EPYC, Intel Xeon).", "r²SCAN response to a field in VASP, 4 runs (97 to 102 atoms): 696 to 1,567 s each on 16 vCPUs (AMD EPYC, Intel Xeon).", "r²SCAN+rVV10 force constants in VASP, 4 runs (97 to 102 atoms): 381 to 509 s each on 16 vCPUs (AMD EPYC, Intel Xeon).", "r²SCAN+rVV10 elastic constants in VASP, 6 runs (97 to 102 atoms): 522 to 974 s each on 16 vCPUs (AMD EPYC, Intel Xeon).", "HSE06 levels in VASP, 4 runs (97 to 102 atoms): 92 to 144 s each on 16 vCPUs (AMD EPYC, Intel Xeon).", "r²SCAN optical spectrum in VASP, 4 runs (97 to 102 atoms): 427 to 615 s each on 16 vCPUs (AMD EPYC, Intel Xeon).", "r²SCAN response to a field in VASP (again, by damped steps, as the Born charges had missed their sum rule) (102 atoms): 1,159 s on 16 vCPUs (Intel Xeon)."]}